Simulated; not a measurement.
{"formula": "LaMg4Pd2", "space_group": "Cmmm", "property": "plasma frequency and Fermi velocity", "method": {"name": "r²SCAN", "program": "The DFT code and BoltzTraP2 26.3.1", "known_error": "In our tests on 28 metals, its plasma frequencies missed the measured ones by 13% in the median and were mostly too high, most of all in the magnets Fe and FeSn, at 1.7 and 2.6 times the measured."}, "notes": ["BoltzTraP2 interpolated the bands from 1539 irreducible k-points. The sums over the Fermi surface are at 300 K, without spin–orbit coupling. The plasma frequency is Drude's, unscreened. All electrons are taken to have one mean free path λ, which isn't calculated. Correlations that make electrons heavier are left out."], "values": {"plasma_frequency_eV": 5.16, "rms_fermi_velocity_1e5_m_per_s": 6.61, "resistivity_times_mean_free_path_1e-16_ohm_m2": 12.9, "lowest_plasma_frequency_eV": 4.42, "highest_plasma_frequency_eV": 5.54, "resistivity_times_mean_free_path_along_best_axis_1e-16_ohm_m2": 11.4, "resistivity_times_mean_free_path_along_worst_axis_1e-16_ohm_m2": 17.7}, "structure": {"cell": {"a": 4.294, "b": 16.725, "c": 4.26}, "sites": [["La", "2a", 0, 0, 0], ["Mg", "4i", 0, 0.3222, 0], ["Mg", "4j", 0, 0.1778, 0.5], ["Pd", "4j", 0, 0.4192, 0.5]], "relaxed_in": "r²SCAN", "starting_structure": "a calculated one from the Alexandria database"}, "ground_state": {"method": "r²SCAN", "program": "dft", "energy_above_hull_meV_per_atom": 72, "magnetic_order": "none"}, "notes_on_the_results": {"notes": ["The plasma frequency is 5.54 eV along a, 5.45 along c and 4.42 along b, with a root mean square of 5.16. On their own k-mesh, these sums have 0.51 states per eV and atom at the Fermi level.", "The resistivity times λ is 11.4 × 10⁻¹⁶ Ω m² along c, 11.4 along a and 17.7 along b, with a harmonic mean of 12.9.", "The remaining notes are on the crystal's structure and ground state.", "Another structure of this formula, one from Alexandria in space group P4_2/mnm, lies 64 meV per atom below the crystal."]}, "run_times": {"this_property": ["r²SCAN single point with band energies (7 atoms, 270 k-points, bands at 102 k-points): 13 s on 4 vCPUs (Intel Xeon).", "r²SCAN single point with band energies, 6 runs (7 atoms, 270 k-points): from 7 s (bands at 320 k-points) to 22 s (bands at 1,539 k-points) on 16 vCPUs (Intel Xeon), summing to 64 s.", "BoltzTraP2, band interpolation and Boltzmann transport, 4 runs (7 atoms, 6 bands): from 6 s (240 irreducible k-points) to 15 s (1,539 irreducible k-points) on 4 vCPUs (AMD EPYC), summing to 36 s.", "Together these used 20 vCPU-minutes."]}}